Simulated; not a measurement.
{"formula": "LaCuOS", "space_group": "P4/nmm", "property": "relaxed structure and ground state", "method": {"name": "B3LYP", "program": "dft", "in_general": "The crystal is relaxed with density functional theory in a plane-wave PAW code, using B3LYP, a hybrid functional that was fitted to molecules, with a fifth of exact exchange, with spin. DFT starts from a learned potential's guess (PET-MAD or PET-OMat) where that lies near the starting structure, and from the starting structure too where the guess goes far. A few collinear magnetic orders are tried wherever a moment survives, and the relaxation keeps the starting symmetry unless such an order lowers it. All this is at 0 K, for perfectly ordered crystals, without zero-point energy, spin–orbit coupling, a Hubbard U or long-range dispersion forces. Here r²SCAN relaxes each crystal first and searches its magnetic orders. B3LYP then relaxes it again on a coarser k-mesh, and its energy is corrected to the usual mesh by the change that r²SCAN shows between the two. In HSE06, where we tested it, that leaves an error of about 2 meV per atom in an insulator, and up to 20 in a metal. Where both functionals give a crystal no moments and a gap of over 0.15 eV, and r²SCAN shows that the coarser mesh displaces its structure, that is corrected in the same way."}, "values": {"volume_Å3_per_atom": 17.93, "density_g_per_cm3": 5.8, "formation_energy_eV_per_atom": -2.291, "band_gap_eV": 3.21, "least_direct_gap_eV": 3.21, "magnetic_order": "none"}, "structure": {"origin_choice": 2, "cell": {"a": 4.044, "c": 8.77}, "sites": [["La", "2c", 0.25, 0.25, 0.3567], ["Cu", "2a", 0.75, 0.25, 0], ["O", "2b", 0.75, 0.25, 0.5], ["S", "2c", 0.25, 0.25, 0.8385]], "relaxed_in": "B3LYP", "starting_structure": "a measured one from the Crystallography Open Database", "before_relaxation": {"space_group": "P4/nmm", "origin_choice": 2, "cell": {"a": 3.996, "c": 8.517}, "sites": [["La", "2c", 0.25, 0.25, 0.3522], ["Cu", "2a", 0.75, 0.25, 0], ["O", "2b", 0.75, 0.25, 0.5], ["S", "2c", 0.25, 0.25, 0.839]]}}, "measured": ["Measured at an unlisted temperature: a = 3.996 Å and c = 8.517 Å (Ueda and Hosono, Thin Solid Films 411, 115, 2002; COD 1532334). The relaxed volume is 5.5% larger. In the measured cell, the relaxed fractional coordinates put every atom within 0.04 Å of its measured place."], "notes_on_the_results": {"notes": ["Relaxed LaCuOS: space group P4/nmm, 8 atoms in the primitive cell, 17.93 Å³ per atom, 5.80 g/cm³", "Neighbours: La has 4 O at 2.38 Å and 4 S at 3.33 Å. Cu has 4 S at 2.47 Å and 4 Cu at 2.86 Å [CuS₄ tetrahedron]. O has 4 La at 2.38 Å. S has 4 Cu at 2.47 Å and 4 La at 3.33 Å. The shortest La–Cu distance is 3.72 Å and La–La 3.81 Å.", "Formation energy: −2.291 eV per atom, from double hcp La (space group P6_3/mmc), fcc Cu (space group Fm-3m), O₂ molecules and orthorhombic S₈ (space group Fddd).", "Magnetism: no moments.", "r²SCAN had relaxed the crystal to 16.90 Å³ per atom.", "Band gap (B3LYP): 3.21 eV, direct, at Γ. On this structure r²SCAN's gap is 1.97 eV, and direct."]}, "run_times": {"this_calculation": ["r²SCAN single point, 4 runs (8 atoms): from 7 s (64 k-points, spin-polarised) to 12 s (294 k-points) on 4 vCPUs (Intel Xeon), summing to 34 s.", "r²SCAN relaxation (8 atoms, 64 k-points, 5 steps): 8 s on 4 vCPUs (Intel Xeon).", "B3LYP relaxation (8 atoms, 75 k-points, 6 steps): 36 s on 16 vCPUs (Intel Xeon).", "r²SCAN single point with band energies, 2 runs (8 atoms, 64 k-points): 10 s (bands at 3 k-points) and 14 s (bands at 63 k-points) on 4 vCPUs (Intel Xeon).", "B3LYP single point with band energies (8 atoms, 64 k-points, bands at 1 k-point): 11 s on 16 vCPUs (AMD EPYC).", "Together these used 17 vCPU-minutes."]}}